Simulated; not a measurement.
{"material": "CoSi₂ on InGaP₂(001)", "family": "semiconductors under one contact", "design": {"semiconductor": "InGaP2", "face": "(001)", "contact": "CoSi2"}, "name": "CoSi₂ on InGaP₂(001)", "semiconductor": "InGaP2", "semiconductor_face": "(001)", "contact": "CoSi2", "contact_structure": "fluorite type", "contact_space_group": "Fm-3m", "spin": "none, so any magnetic order is left out", "terminating_element": null, "segregated_element": null, "method": "Periodic cells of alternating semiconductor and contact, each with two interfaces and its own orientation of the contact, which takes the strain. The learned potential PET-MAD chose each cell's endings and arrangement. Our DFT code then relaxed all but the semiconductor's middle in r²SCAN (PAW, 480 eV). A barrier joins r²SCAN's Fermi level to the bulk's HSE06 band edges through the electrostatic potential in that middle, with spin–orbit coupling in the valence edge. It and the interface energy are means of the cell's two interfaces. The interface energy is against the bulk semiconductor and the strained contact, whose strain energy is the learned potential's, at the chemical potentials given, which are in the middle of any range that is left free, and against the pure element for any added atoms. That with no reservoir has each cell at the potentials that favour it least, of those that the two crystals allow with the difference between the two mixed elements held as given. A relaxation has settled once its forces are under 0.12 eV/Å and the next step promises under 0.03 eV, or once they are under 0.35 eV/Å and two steps have gained under 0.03 eV.", "check_against_measurements": {"summary": "The calculated electron barriers were compared with 84 published values, for cleanly laid metals and a few silicides on 16 semiconductors, and their difference between two semiconductors under one contact was 0.42 eV off (root mean square), or 0.38 eV without two partly finished cases. Diamond, SiC, GaN and ZnO were then set aside, as their barriers had been 0.6 to 1.2 eV off in separate checks of changing the contact, and on the other eleven it was 0.30 eV off, against 0.58 eV for predicting none, with barriers that were 0.16 eV too low on average, and nearly 0.4 eV on ZnS, ZnTe and CdTe. The difference between two contacts on one III–V crystal was worse than predicting none, and so was that between two nitrides or other such compounds on Si or Ge. On Ge, counting a later comparison, six of the seven contacts that were calculated under 0.35 eV measure 0.49 to 0.60. The ordered alloys, InAs, GaSb, AlSb, AlP, BP, BAs, BeTe, CdSe, the polar faces of CdS, compound contacts on any of these but Si and Ge, hole barriers, interface energies and the effect of changing the face are unchecked.", "properties": {"electron barrier": {"bar": "missed, with an error in a change of 0.42 eV, against a bar of 0.40 and 1.50 for predicting no change, once two partly finished cases are counted", "least_change_taken_as_resolved": "0.45 eV"}}, "failed": {"a barrier's change between two contacts on one III–V crystal": "an error in a change of 0.22 eV, against a bar of 0.40 and 0.17 for predicting no change", "a barrier's change between two nitrides or other such compounds on Si or Ge": "an error in a change of 0.36 eV, against a bar of 0.40 and 0.26 for predicting no change"}}, "notes": ["every interface is clean and at 0 K; the search lets the outer 3 to 4 Å of each crystal mix, which for a reactive metal can take up most or all of the contact, as that may be only 11 Å thick", "the search is short and can miss the lowest arrangement, and the barriers have no image lowering or band bending", "the k-mesh is shifted to leave out the zone's centre, so states at a band's very edge aren't sampled; a negative barrier means that the Fermi level lies in the band, and its size is rough", "VASP supplied the band edges' small steps from the k-mesh to the true extrema, and the spin–orbit shift", "the two mixed elements' chemical potentials differ as the energies of formation of InP and GaP do, or as nearly as the contact allows", "InGaP₂ is an ordered crystal, which stands for the alloy with equal parts"], "caution": "Some of these results are doubtful; see the notes after them.", "electron_barrier_eV": 0.95, "hole_barrier_eV": 0.78, "hse06_band_gap_eV": 1.73, "interface_energy_J_per_m2": 1.32, "interface_energy_with_no_reservoir_J_per_m2": 1.69, "values_are": "means over the cells", "cells_without_a_result": 0, "barrier_standard_error_eV": 0.08, "barrier_standard_error_is": "from the difference between a cell's two interfaces", "chemical_potentials_against_the_elements_eV": {"In": -0.35, "Ga": -0.64, "P": -0.35, "Co": -0.62, "Si": -0.31}, "cells": [{"contact_face": "(110)", "contact_strains_percent": [6.5, 0.4], "area_angstrom2": 64.1, "formula": "Co24Ga16In17P35Si45", "electron_barrier_eV": 0.95, "hole_barrier_eV": 0.79, "interface_energy_J_per_m2": 1.21, "rough_electron_barriers_at_the_semiconductors_upper_and_lower_faces_from_the_field_in_its_middle_eV": [0.65, 1.24], "k_mesh": [6, 2, 1], "largest_force_eV_per_angstrom": 0.066, "relaxation_settled": true, "thickest_mixed_layer_angstrom": 0.0, "contact_atoms": 69, "contact_atoms_over_3.6_angstrom_from_the_semiconductors": 42, "structure_from_the_learned_potential": {"lattice_angstrom": [[4.002, 4.002, 0.0], [-8.004, 8.004, 0.0], [4.022, -2.098, 38.014]], "species": ["Si", "Si", "Si", "Si", "Si", "Si", "Co", "Co", "Co", "P", "Si", "Co", "Si", "P", "Co", "Co", "Si", "P", "In", "In", "In", "In", "P", "P", "P", "P", "Ga", "Ga", "Ga", "Ga", "P", "P", "P", "P", "In", "In", "In", "In", "P", "P", "P", "P", "Ga", "Ga", "Ga", "Ga", "P", "P", "P", "P", "In", "In", "In", "In", "P", "P", "P", "P", "Ga", "Ga", "Ga", "Ga", "P", "P", "P", "P", "In", "In", "In", "In", "P", "P", "P", "P", "Ga", "Ga", "Ga", "In", "P", "P", "Ga", "P", "P", "Co", "Co", "Co", "Si", "Si", "Si", "Si", "Si", "Si", "Co", "Co", "Si", "Si", "Co", "Si", "Si", "Si", "Si", "Co", "Co", "Co", "Si", "Si", "Si", "Si", "Si", "Si", "Co", "Co", "Co", "Si", "Si", "Si", "Si", "Si", "Si", "Co", "Co", "Co", "Si", "Si", "Si", "Si", "Si", "Si", "Co", "Co", "Co", "Si", "Si", "Si", "Si", "Si", "Si"], "cartesian_positions_angstrom": [[-1.6, 1.732, -13.987], [-4.264, 4.428, -13.961], [-6.914, 7.054, -13.959], [-2.341, 6.293, -13.95], [-5.039, 8.999, -13.957], [0.283, 3.617, -13.935], [-2.007, 3.994, -13.869], [0.665, 1.32, -13.875], [-4.607, 6.729, -13.865], [3.555, 4.213, -12.239], [-1.721, 9.584, -12.229], [1.39, 4.726, -12.24], [1.774, 2.489, -12.229], [-3.488, 7.842, -12.223], [-3.976, 10.03, -12.24], [-1.318, 7.35, -12.225], [-0.861, 5.093, -12.201], [0.898, 6.94, -12.178], [-1.997, 6.05, -9.937], [1.976, 5.799, -9.915], [-5.98, 9.423, -9.84], [-6.03, 6.573, -9.814], [-0.016, 2.017, -8.367], [-3.982, 6.004, -8.356], [-4.012, 10.01, -8.313], [-0.013, 6.02, -8.318], [0.027, 8.016, -7.026], [-3.948, 8.014, -7.019], [-0.047, 0.007, -7.022], [-0.021, 4.01, -7.034], [-1.967, 8.006, -5.705], [-6.001, 8.004, -5.738], [1.972, 4.0, -5.708], [-1.995, 4.002, -5.705], [-2.001, 6.003, -4.164], [-6.003, 6.003, -4.164], [2.001, 2.001, -4.164], [2.001, 6.003, -4.164], [0.0, 6.003, -2.616], [-4.002, 6.003, -2.616], [-4.002, 10.005, -2.616], [0.0, 2.001, -2.616], [0.0, 8.004, -1.308], [-4.002, 8.004, -1.308], [0.0, 0.0, -1.308], [0.0, 4.002, -1.308], [-2.001, 8.004, 0.0], [-6.003, 8.004, 0.0], [2.001, 4.002, 0.0], [-2.001, 4.002, 0.0], [-2.001, 6.003, 1.549], [-6.003, 6.003, 1.549], [2.001, 2.001, 1.549], [2.001, 6.003, 1.549], [0.0, 6.003, 3.098], [-4.002, 6.003, 3.098], [-4.002, 10.005, 3.098], [0.0, 2.001, 3.098], [0.0, 8.004, 4.406], [-4.002, 8.004, 4.406], [0.0, 0.0, 4.406], [0.0, 4.002, 4.406], [-1.971, 7.93, 5.766], [-5.981, 7.967, 5.655], [1.969, 4.052, 5.675], [-2.019, 4.033, 5.797], [1.987, 2.001, 7.098], [-5.919, 5.986, 7.21], [1.873, 5.996, 7.301], [-1.959, 5.995, 7.461], [-3.994, 10.168, 8.576], [-0.013, 1.798, 8.599], [-4.038, 6.208, 8.901], [0.039, 5.814, 9.109], [-4.211, 8.337, 9.91], [0.156, 3.619, 9.961], [-4.006, 11.975, 10.061], [-4.31, 5.444, 11.321], [2.115, 3.46, 11.316], [-6.119, 8.419, 11.324], [0.45, 6.268, 11.485], [-2.645, 8.5, 11.619], [-1.417, 3.314, 11.673], [-5.979, 9.937, 13.004], [-0.634, 4.686, 13.29], [-3.28, 7.173, 13.296], [-3.722, 9.516, 13.294], [-0.218, 2.349, 13.31], [-5.528, 7.617, 13.314], [1.603, 4.25, 13.323], [-1.044, 6.88, 13.406], [-2.836, 5.004, 13.481], [-2.662, 10.598, 14.966], [2.733, 5.258, 14.979], [-6.944, 8.912, 15.0], [-4.989, 10.946, 15.001], [0.043, 7.927, 15.089], [-2.294, 8.298, 15.106], [-1.618, 3.555, 15.124], [-4.333, 6.217, 15.128], [0.397, 5.64, 15.132], [-5.965, 9.926, 16.824], [-0.614, 4.574, 16.918], [-3.314, 7.278, 16.911], [-1.013, 6.882, 16.915], [-3.66, 9.594, 16.865], [1.704, 4.234, 16.865], [-5.629, 7.617, 16.86], [-0.26, 2.258, 16.875], [-2.911, 4.974, 16.919], [2.718, 5.242, 18.688], [0.037, 7.926, 18.695], [-2.643, 10.607, 18.683], [-4.362, 6.213, 18.686], [-6.987, 8.902, 18.665], [-1.674, 3.526, 18.692], [-4.94, 10.949, 18.666], [0.44, 5.64, 18.691], [-2.25, 8.324, 18.689], [-0.623, 4.586, 20.474], [-3.304, 7.261, 20.47], [-5.967, 9.922, 20.484], [-3.678, 9.554, 20.475], [1.672, 4.212, 20.48], [-1.011, 6.875, 20.478], [-0.247, 2.292, 20.479], [-2.91, 4.976, 20.475], [-5.598, 7.631, 20.48], [0.045, 7.926, 22.278], [-2.644, 10.579, 22.291], [2.712, 5.256, 22.293], [-6.998, 8.891, 22.271], [-1.64, 3.574, 22.276], [-4.327, 6.224, 22.265], [0.411, 5.622, 22.271], [-2.277, 8.277, 22.275], [-4.946, 10.941, 22.285]]}, "structure_relaxed_in_r2scan": {"lattice_angstrom": [[4.002, 4.002, 0.0], [-8.004, 8.004, 0.0], [4.027, -2.082, 38.081]], "species": ["Si", "Si", "Si", "Si", "Si", "Si", "Co", "Co", "Co", "P", "Si", "Co", "Si", "P", "Co", "Co", "Si", "P", "In", "In", "In", "In", "P", "P", "P", "P", "Ga", "Ga", "Ga", "Ga", "P", "P", "P", "P", "In", "In", "In", "In", "P", "P", "P", "P", "Ga", "Ga", "Ga", "Ga", "P", "P", "P", "P", "In", "In", "In", "In", "P", "P", "P", "P", "Ga", "Ga", "Ga", "Ga", "P", "P", "P", "P", "In", "In", "In", "In", "P", "P", "P", "P", "Ga", "Ga", "Ga", "In", "P", "P", "Ga", "P", "P", "Co", "Co", "Co", "Si", "Si", "Si", "Si", "Si", "Si", "Co", "Co", "Si", "Si", "Co", "Si", "Si", "Si", "Si", "Co", "Co", "Co", "Si", "Si", "Si", "Si", "Si", "Si", "Co", "Co", "Co", "Si", "Si", "Si", "Si", "Si", "Si", "Co", "Co", "Co", "Si", "Si", "Si", "Si", "Si", "Si", "Co", "Co", "Co", "Si", "Si", "Si", "Si", "Si", "Si"], "cartesian_positions_angstrom": [[-1.621, 1.716, -13.974], [-4.297, 4.397, -13.948], [-6.955, 7.018, -13.923], [-2.336, 6.302, -13.936], [-5.018, 9.018, -13.918], [0.29, 3.628, -13.928], [-2.019, 3.989, -13.885], [0.659, 1.314, -13.857], [-4.623, 6.718, -13.845], [3.57, 4.239, -12.159], [-1.737, 9.561, -12.194], [1.375, 4.73, -12.236], [1.762, 2.494, -12.192], [-3.529, 7.806, -12.139], [-3.988, 10.029, -12.181], [-1.323, 7.334, -12.214], [-0.89, 5.032, -12.15], [0.897, 6.979, -12.141], [-1.981, 6.104, -9.926], [1.974, 5.774, -9.914], [-5.95, 9.416, -9.817], [-6.043, 6.587, -9.802], [-0.008, 2.008, -8.384], [-3.982, 6.0, -8.375], [-3.999, 10.007, -8.292], [0.0, 6.012, -8.308], [0.034, 8.016, -7.029], [-3.947, 7.998, -7.018], [-0.044, 0.014, -7.019], [-0.025, 3.997, -7.036], [-1.962, 8.004, -5.705], [-5.999, 8.005, -5.73], [1.968, 4.002, -5.707], [-1.996, 4.004, -5.704], [-2.001, 6.003, -4.164], [-6.003, 6.003, -4.164], [2.001, 2.001, -4.164], [2.001, 6.003, -4.164], [0.0, 6.003, -2.616], [-4.002, 6.003, -2.616], [-4.002, 10.005, -2.616], [0.0, 2.001, -2.616], [0.0, 8.004, -1.308], [-4.002, 8.004, -1.308], [0.0, 0.0, -1.308], [0.0, 4.002, -1.308], [-2.001, 8.004, 0.0], [-6.003, 8.004, 0.0], [2.001, 4.002, 0.0], [-2.001, 4.002, 0.0], [-2.001, 6.003, 1.549], [-6.003, 6.003, 1.549], [2.001, 2.001, 1.549], [2.001, 6.003, 1.549], [0.0, 6.003, 3.098], [-4.002, 6.003, 3.098], [-4.002, 10.005, 3.098], [0.0, 2.001, 3.098], [0.0, 8.004, 4.406], [-4.002, 8.004, 4.406], [0.0, 0.0, 4.406], [0.0, 4.002, 4.406], [-1.973, 7.931, 5.759], [-5.98, 7.962, 5.653], [1.969, 4.056, 5.671], [-2.019, 4.04, 5.787], [1.992, 2.001, 7.082], [-5.917, 5.979, 7.208], [1.875, 6.005, 7.294], [-1.951, 5.995, 7.466], [-3.997, 10.175, 8.56], [-0.005, 1.799, 8.577], [-4.038, 6.21, 8.894], [0.048, 5.814, 9.098], [-4.201, 8.338, 9.883], [0.154, 3.618, 9.937], [-4.008, 11.979, 10.041], [-4.322, 5.513, 11.322], [2.117, 3.481, 11.295], [-6.116, 8.396, 11.298], [0.435, 6.261, 11.476], [-2.616, 8.483, 11.593], [-1.454, 3.351, 11.637], [-5.986, 9.937, 12.988], [-0.639, 4.699, 13.273], [-3.291, 7.163, 13.285], [-3.717, 9.509, 13.26], [-0.24, 2.353, 13.269], [-5.542, 7.621, 13.302], [1.6, 4.25, 13.306], [-1.052, 6.901, 13.382], [-2.852, 4.98, 13.437], [-2.668, 10.586, 14.958], [2.726, 5.274, 14.969], [-6.944, 8.919, 14.973], [-5.004, 10.944, 14.976], [0.037, 7.93, 15.08], [-2.326, 8.271, 15.094], [-1.605, 3.585, 15.106], [-4.318, 6.228, 15.119], [0.371, 5.633, 15.118], [-5.971, 9.929, 16.809], [-0.617, 4.578, 16.92], [-3.323, 7.28, 16.919], [-0.99, 6.906, 16.921], [-3.647, 9.603, 16.851], [1.72, 4.254, 16.852], [-5.661, 7.601, 16.848], [-0.289, 2.252, 16.861], [-2.95, 4.951, 16.923], [2.706, 5.257, 18.705], [0.032, 7.928, 18.748], [-2.642, 10.596, 18.7], [-4.333, 6.233, 18.72], [-6.979, 8.919, 18.674], [-1.655, 3.564, 18.721], [-4.966, 10.935, 18.673], [0.396, 5.62, 18.722], [-2.28, 8.291, 18.721], [-0.624, 4.594, 20.531], [-3.312, 7.261, 20.526], [-5.973, 9.925, 20.5], [-3.663, 9.574, 20.527], [1.685, 4.236, 20.526], [-1.004, 6.896, 20.544], [-0.275, 2.279, 20.528], [-2.93, 4.961, 20.54], [-5.628, 7.61, 20.526], [0.038, 7.93, 22.356], [-2.652, 10.585, 22.356], [2.706, 5.263, 22.352], [-6.992, 8.904, 22.335], [-1.633, 3.593, 22.364], [-4.328, 6.24, 22.357], [0.396, 5.613, 22.364], [-2.297, 8.266, 22.36], [-4.97, 10.938, 22.344]]}}, {"contact_face": "(100)", "contact_strains_percent": [6.5, 6.5], "area_angstrom2": 64.1, "formula": "Co25Ga16In16P36Si40", "electron_barrier_eV": 0.93, "hole_barrier_eV": 0.8, "interface_energy_J_per_m2": 1.01, "k_mesh": [4, 4, 1], "largest_force_eV_per_angstrom": 0.048, "relaxation_settled": true, "thickest_mixed_layer_angstrom": 0.0, "contact_atoms": 65, "contact_atoms_over_3.6_angstrom_from_the_semiconductors": 48, "structure_from_the_learned_potential": {"lattice_angstrom": [[8.004, 0.0, 0.0], [0.0, 8.004, 0.0], [-3.993, -0.024, 37.724]], "species": ["Co", "Co", "Co", "Co", "Si", "Si", "Si", "Si", "Si", "Si", "Si", "Si", "Co", "Co", "Co", "Co", "P", "P", "P", "P", "In", "In", "In", "In", "P", "P", "P", "P", "Ga", "Ga", "Ga", "Ga", "P", "P", "P", "P", "In", "In", "In", "In", "P", "P", "P", "P", "Ga", "Ga", "Ga", "Ga", "P", "P", "P", "P", "In", "In", "In", "In", "P", "P", "P", "P", "Ga", "Ga", "Ga", "Ga", "P", "P", "P", "P", "In", "In", "In", "In", "P", "P", "P", "P", "Ga", "Ga", "Ga", "Ga", "P", "P", "P", "P", "Co", "Co", "Co", "Co", "Co", "Si", "Si", "Si", "Si", "Si", "Si", "Si", "Si", "Co", "Co", "Co", "Co", "Si", "Si", "Si", "Si", "Si", "Si", "Si", "Si", "Co", "Co", "Co", "Co", "Si", "Si", "Si", "Si", "Si", "Si", "Si", "Si", "Co", "Co", "Co", "Co", "Si", "Si", "Si", "Si", "Si", "Si", "Si", "Si"], "cartesian_positions_angstrom": [[1.996, 2.006, -15.055], [5.999, 2.006, -15.055], [5.999, 6.008, -15.055], [1.996, 6.008, -15.055], [2.004, 0.006, -13.835], [6.006, 4.008, -13.836], [6.006, 0.006, -13.835], [2.004, 4.008, -13.836], [-0.003, 2.01, -13.789], [3.999, 2.01, -13.789], [-0.003, 6.013, -13.789], [3.999, 6.012, -13.789], [4.005, 0.008, -12.58], [8.007, 0.008, -12.58], [8.007, 4.011, -12.58], [4.005, 4.011, -12.58], [2.003, 0.01, -11.478], [6.005, 0.01, -11.478], [6.005, 4.012, -11.478], [2.003, 4.011, -11.478], [6.004, 2.011, -9.898], [2.001, 2.011, -9.898], [2.002, 6.012, -9.898], [6.004, 6.013, -9.898], [0.0, 6.008, -8.324], [4.002, 2.006, -8.324], [0.0, 2.006, -8.324], [4.002, 6.008, -8.324], [0.002, 0.005, -7.026], [0.003, 4.007, -7.026], [4.005, 8.009, -7.026], [4.005, 4.007, -7.026], [6.006, 0.0, -5.714], [6.006, 4.002, -5.714], [2.004, 8.004, -5.714], [2.004, 4.002, -5.714], [6.003, 6.003, -4.164], [6.003, 2.001, -4.164], [2.001, 6.003, -4.164], [2.001, 2.001, -4.164], [8.004, 6.003, -2.616], [0.0, 2.001, -2.616], [4.002, 6.003, -2.616], [4.002, 2.001, -2.616], [0.0, 0.0, -1.308], [0.0, 4.002, -1.308], [4.002, 8.004, -1.308], [4.002, 4.002, -1.308], [6.003, 0.0, 0.0], [6.003, 4.002, 0.0], [2.001, 8.004, 0.0], [2.001, 4.002, 0.0], [6.003, 6.003, 1.549], [6.003, 2.001, 1.549], [2.001, 6.003, 1.549], [2.001, 2.001, 1.549], [8.004, 6.003, 3.098], [0.0, 2.001, 3.098], [4.002, 6.003, 3.098], [4.002, 2.001, 3.098], [0.0, 0.0, 4.406], [0.0, 4.002, 4.406], [4.002, 8.004, 4.406], [4.002, 4.002, 4.406], [6.002, -0.005, 5.711], [6.002, 3.997, 5.707], [2.002, 7.999, 5.71], [2.002, 3.996, 5.707], [6.004, 1.999, 7.266], [1.996, 1.999, 7.266], [6.004, 5.996, 7.266], [1.998, 5.996, 7.266], [4.0, 2.014, 8.812], [-0.001, 5.975, 8.813], [-0.003, 2.006, 8.815], [4.001, 5.969, 8.812], [3.998, 7.994, 10.057], [-0.004, 7.992, 10.061], [-0.003, 3.991, 10.18], [4.0, 3.991, 10.182], [2.029, 7.985, 11.48], [5.966, 7.986, 11.482], [5.999, 3.989, 11.488], [2.001, 3.987, 11.488], [7.998, 7.986, 12.576], [1.958, 1.93, 12.62], [1.958, 6.036, 12.621], [6.035, 1.932, 12.621], [6.034, 6.037, 12.622], [3.997, 1.982, 13.788], [3.997, 5.995, 13.789], [-0.003, 2.043, 13.826], [-0.004, 5.933, 13.827], [6.003, 3.984, 13.854], [2.004, 3.985, 13.854], [2.095, 7.989, 13.909], [5.907, 7.99, 13.911], [4.002, 3.986, 15.069], [0.0, 3.986, 15.1], [-0.002, 7.988, 15.092], [3.999, 7.988, 15.157], [5.991, 3.987, 16.373], [6.038, 7.989, 16.394], [2.017, 3.987, 16.374], [1.966, 7.988, 16.393], [4.006, 5.963, 16.346], [4.005, 2.009, 16.345], [0.004, 6.005, 16.356], [0.003, 1.966, 16.356], [1.999, 1.988, 17.62], [2.0, 5.981, 17.62], [6.007, 1.988, 17.62], [6.008, 5.981, 17.62], [4.006, 1.987, 18.876], [4.006, 5.986, 18.876], [0.004, 1.988, 18.882], [0.004, 5.984, 18.882], [2.006, 3.985, 18.879], [2.008, 7.988, 18.883], [6.012, 3.986, 18.879], [6.009, 7.988, 18.883], [0.004, 7.985, 20.141], [0.004, 3.983, 20.142], [4.006, 7.986, 20.137], [4.006, 3.984, 20.14], [2.008, 7.987, 21.382], [2.009, 3.985, 21.381], [6.009, 7.987, 21.382], [6.008, 3.985, 21.381], [0.008, 1.982, 21.409], [0.008, 5.985, 21.409], [4.011, 1.983, 21.407], [4.01, 5.985, 21.407]]}, "structure_relaxed_in_r2scan": {"lattice_angstrom": [[8.004, 0.0, 0.0], [0.0, 8.004, 0.0], [-3.992, -0.02, 37.666]], "species": ["Co", "Co", "Co", "Co", "Si", "Si", "Si", "Si", "Si", "Si", "Si", "Si", "Co", "Co", "Co", "Co", "P", "P", "P", "P", "In", "In", "In", "In", "P", "P", "P", "P", "Ga", "Ga", "Ga", "Ga", "P", "P", "P", "P", "In", "In", "In", "In", "P", "P", "P", "P", "Ga", "Ga", "Ga", "Ga", "P", "P", "P", "P", "In", "In", "In", "In", "P", "P", "P", "P", "Ga", "Ga", "Ga", "Ga", "P", "P", "P", "P", "In", "In", "In", "In", "P", "P", "P", "P", "Ga", "Ga", "Ga", "Ga", "P", "P", "P", "P", "Co", "Co", "Co", "Co", "Co", "Si", "Si", "Si", "Si", "Si", "Si", "Si", "Si", "Co", "Co", "Co", "Co", "Si", "Si", "Si", "Si", "Si", "Si", "Si", "Si", "Co", "Co", "Co", "Co", "Si", "Si", "Si", "Si", "Si", "Si", "Si", "Si", "Co", "Co", "Co", "Co", "Si", "Si", "Si", "Si", "Si", "Si", "Si", "Si"], "cartesian_positions_angstrom": [[2.0, 2.006, -15.03], [6.004, 2.006, -15.03], [6.004, 6.009, -15.03], [2.0, 6.009, -15.03], [2.001, 0.005, -13.807], [6.0, 4.007, -13.807], [6.003, 0.005, -13.807], [2.004, 4.007, -13.807], [-0.001, 2.006, -13.752], [4.001, 2.008, -13.75], [-0.001, 6.01, -13.752], [4.001, 6.008, -13.75], [4.001, 0.006, -12.533], [8.003, 0.006, -12.534], [8.003, 4.008, -12.536], [4.001, 4.008, -12.534], [2.001, 0.006, -11.47], [6.002, 0.006, -11.47], [6.004, 4.008, -11.47], [1.999, 4.008, -11.47], [6.005, 2.007, -9.928], [2.002, 2.007, -9.928], [2.002, 6.008, -9.928], [6.005, 6.008, -9.928], [0.002, 6.006, -8.357], [4.004, 2.003, -8.358], [0.001, 2.003, -8.357], [4.004, 6.006, -8.358], [0.001, 0.002, -7.04], [0.001, 4.004, -7.04], [4.003, 8.006, -7.041], [4.003, 4.004, -7.041], [6.004, 0.001, -5.721], [6.004, 4.003, -5.721], [2.002, 8.005, -5.721], [2.002, 4.003, -5.721], [6.003, 6.003, -4.164], [6.003, 2.001, -4.164], [2.001, 6.003, -4.164], [2.001, 2.001, -4.164], [8.004, 6.003, -2.616], [0.0, 2.001, -2.616], [4.002, 6.003, -2.616], [4.002, 2.001, -2.616], [0.0, 0.0, -1.308], [0.0, 4.002, -1.308], [4.002, 8.004, -1.308], [4.002, 4.002, -1.308], [6.003, 0.0, 0.0], [6.003, 4.002, 0.0], [2.001, 8.004, 0.0], [2.001, 4.002, 0.0], [6.003, 6.003, 1.549], [6.003, 2.001, 1.549], [2.001, 6.003, 1.549], [2.001, 2.001, 1.549], [8.004, 6.003, 3.098], [0.0, 2.001, 3.098], [4.002, 6.003, 3.098], [4.002, 2.001, 3.098], [0.0, 0.0, 4.406], [0.0, 4.002, 4.406], [4.002, 8.004, 4.406], [4.002, 4.002, 4.406], [6.002, -0.004, 5.724], [6.004, 3.998, 5.715], [2.001, 8.0, 5.724], [2.0, 3.998, 5.715], [6.001, 2.002, 7.274], [2.001, 2.002, 7.274], [6.001, 5.993, 7.274], [2.001, 5.993, 7.274], [4.001, 2.022, 8.832], [-0.001, 5.974, 8.831], [-0.001, 2.013, 8.831], [4.001, 5.965, 8.833], [4.0, 7.995, 10.076], [-0.002, 7.995, 10.075], [-0.002, 3.993, 10.205], [4.0, 3.992, 10.215], [2.037, 7.99, 11.479], [5.963, 7.99, 11.479], [6.008, 3.989, 11.51], [1.992, 3.989, 11.51], [8.001, 7.99, 12.568], [1.966, 1.926, 12.619], [1.966, 6.051, 12.619], [6.032, 1.926, 12.619], [6.033, 6.051, 12.619], [4.0, 1.967, 13.807], [4.0, 6.008, 13.807], [-0.003, 2.011, 13.827], [-0.003, 5.962, 13.827], [5.974, 3.989, 13.852], [2.032, 3.988, 13.851], [2.083, 7.99, 13.909], [5.919, 7.991, 13.91], [4.002, 3.987, 15.077], [0.0, 3.987, 15.076], [-0.002, 7.989, 15.107], [4.0, 7.989, 15.176], [5.999, 3.986, 16.362], [6.038, 7.987, 16.39], [2.004, 3.986, 16.362], [1.961, 7.987, 16.39], [4.006, 5.957, 16.339], [4.006, 2.018, 16.338], [0.004, 5.995, 16.346], [0.004, 1.979, 16.346], [1.998, 1.992, 17.617], [1.998, 5.98, 17.617], [6.013, 1.992, 17.617], [6.013, 5.979, 17.617], [4.004, 1.985, 18.868], [4.004, 5.986, 18.868], [0.002, 1.982, 18.875], [0.002, 5.989, 18.875], [2.011, 3.985, 18.868], [2.002, 7.988, 18.874], [6.008, 3.985, 18.868], [6.017, 7.988, 18.874], [0.008, 7.988, 20.132], [0.008, 3.985, 20.125], [4.009, 7.987, 20.119], [4.01, 3.986, 20.128], [2.009, 7.99, 21.372], [2.008, 3.988, 21.371], [6.007, 7.99, 21.372], [6.009, 3.988, 21.37], [0.009, 1.983, 21.405], [0.009, 5.987, 21.405], [4.011, 1.985, 21.398], [4.011, 5.985, 21.399]]}}, {"contact_face": "(110)", "contact_strains_percent": [1.0, -4.8], "area_angstrom2": 96.1, "formula": "Co36Ga24In30P52Si70", "electron_barrier_eV": 0.99, "hole_barrier_eV": 0.74, "interface_energy_J_per_m2": 1.5, "rough_electron_barriers_at_the_semiconductors_upper_and_lower_faces_from_the_field_in_its_middle_eV": [0.9, 1.09], "k_mesh": [4, 4, 1], "largest_force_eV_per_angstrom": 0.085, "relaxation_settled": true, "thickest_mixed_layer_angstrom": 0.0, "contact_atoms": 106, "contact_atoms_over_3.6_angstrom_from_the_semiconductors": 72, "structure_from_the_learned_potential": {"lattice_angstrom": [[4.002, 8.004, 0.0], [-8.004, 8.004, 0.0], [3.824, -1.146, 39.394]], "species": ["Si", "Si", "Si", "Si", "Co", "Si", "Si", "Co", "Si", "Si", "Si", "Si", "Co", "Co", "Co", "Si", "Co", "Si", "Si", "Co", "Si", "Si", "Co", "Si", "Si", "Si", "Co", "Si", "Co", "Si", "Co", "P", "P", "P", "P", "In", "In", "In", "In", "In", "In", "P", "P", "P", "P", "P", "P", "Ga", "Ga", "Ga", "Ga", "Ga", "Ga", "P", "P", "P", "P", "P", "P", "In", "In", "In", "In", "In", "In", "P", "P", "P", "P", "P", "P", "Ga", "Ga", "Ga", "Ga", "Ga", "Ga", "P", "P", "P", "P", "P", "P", "In", "In", "In", "In", "In", "In", "P", "P", "P", "P", "P", "P", "Ga", "Ga", "Ga", "Ga", "Ga", "Ga", "P", "P", "P", "P", "P", "P", "In", "In", "In", "In", "In", "In", "P", "P", "P", "P", "P", "P", "Ga", "Ga", "Ga", "Ga", "Ga", "Ga", "P", "P", "P", "P", "P", "P", "In", "In", "In", "In", "In", "In", "Co", "Co", "Co", "Si", "Si", "Co", "Co", "Si", "Si", "Si", "Si", "Si", "Si", "Si", "Si", "Si", "Si", "Si", "Si", "Si", "Si", "Si", "Si", "Si", "Si", "Co", "Co", "Co", "Co", "Co", "Co", "Co", "Co", "Co", "Co", "Si", "Si", "Si", "Si", "Si", "Si", "Si", "Si", "Si", "Si", "Co", "Co", "Co", "Co", "Co", "Si", "Si", "Si", "Si", "Si", "Si", "Si", "Si", "Si", "Si", "Co", "Co", "Co", "Co", "Co", "Si", "Si", "Si", "Si", "Si", "Si", "Si", "Si", "Si", "Si"], "cartesian_positions_angstrom": [[-3.685, 14.649, -14.661], [-0.835, 1.138, -14.651], [-2.473, 12.305, -14.656], [-0.122, 7.625, -14.619], [-3.463, 10.265, -14.586], [-1.98, 3.459, -14.595], [1.269, 5.012, -14.562], [2.098, 7.13, -14.58], [-1.239, 9.865, -14.562], [-5.64, 10.777, -14.545], [-4.397, 8.182, -14.536], [-3.208, 5.937, -14.527], [-0.216, 11.902, -14.532], [-6.608, 8.703, -14.525], [-0.979, 5.505, -14.498], [-6.135, 7.345, -12.816], [-3.215, 13.348, -12.812], [1.502, 8.422, -12.788], [-4.887, 5.08, -12.75], [0.625, 6.286, -12.709], [-2.866, 9.071, -12.724], [0.874, 1.921, -12.709], [-1.297, 2.265, -12.729], [0.392, 10.738, -12.699], [-1.645, 6.753, -12.676], [-0.416, 4.29, -12.613], [-0.645, 8.752, -12.595], [-3.959, 11.236, -12.566], [-3.836, 7.054, -12.487], [2.904, 6.414, -12.517], [1.909, 3.965, -12.343], [3.304, 8.5, -11.326], [-2.201, 3.667, -11.147], [-2.193, 12.249, -11.13], [-5.181, 8.017, -10.96], [-1.646, 9.83, -10.246], [1.599, 5.536, -10.142], [-2.486, 6.067, -10.121], [-5.725, 10.435, -10.098], [-2.218, 14.206, -9.512], [-1.802, 1.863, -9.408], [-0.273, 5.982, -8.488], [-3.757, 10.05, -8.485], [-4.38, 14.054, -8.35], [-0.005, 9.951, -8.264], [0.356, 2.047, -8.247], [-4.088, 5.973, -8.186], [-3.983, 3.967, -6.942], [-3.988, 8.088, -7.069], [-3.978, 12.02, -7.098], [-0.017, 0.014, -6.986], [0.025, 4.053, -7.032], [-0.056, 7.92, -7.055], [-2.016, 12.01, -5.712], [-5.987, 7.998, -5.724], [-5.967, 12.02, -5.727], [1.952, 8.008, -5.723], [-1.957, 3.99, -5.701], [-2.021, 8.0, -5.714], [-2.001, 10.005, -4.164], [-6.003, 6.003, -4.164], [-6.003, 10.005, -4.164], [2.001, 6.003, -4.164], [-2.001, 2.001, -4.164], [-2.001, 6.003, -4.164], [0.0, 10.005, -2.616], [-4.002, 6.003, -2.616], [-4.002, 10.005, -2.616], [-4.002, 14.007, -2.616], [0.0, 2.001, -2.616], [0.0, 6.003, -2.616], [-4.002, 4.002, -1.308], [-4.002, 8.004, -1.308], [-4.002, 12.006, -1.308], [0.0, 0.0, -1.308], [0.0, 4.002, -1.308], [0.0, 8.004, -1.308], [-2.001, 12.006, 0.0], [-6.003, 8.004, 0.0], [-6.003, 12.006, 0.0], [2.001, 8.004, 0.0], [-2.001, 4.002, 0.0], [-2.001, 8.004, 0.0], [-2.001, 10.005, 1.549], [-6.003, 6.003, 1.549], [-6.003, 10.005, 1.549], [2.001, 6.003, 1.549], [-2.001, 2.001, 1.549], [-2.001, 6.003, 1.549], [0.0, 10.005, 3.098], [-4.002, 6.003, 3.098], [-4.002, 10.005, 3.098], [-4.002, 14.007, 3.098], [0.0, 2.001, 3.098], [0.0, 6.003, 3.098], [-4.002, 4.002, 4.406], [-4.002, 8.004, 4.406], [-4.002, 12.006, 4.406], [0.0, 0.0, 4.406], [0.0, 4.002, 4.406], [0.0, 8.004, 4.406], [-2.002, 12.008, 5.714], [-6.002, 7.99, 5.714], [-6.005, 11.997, 5.715], [1.997, 7.989, 5.71], [-1.996, 4.003, 5.711], [-1.998, 8.0, 5.714], [-2.003, 1.995, 7.24], [-2.001, 10.007, 7.253], [-6.01, 9.991, 7.254], [-1.984, 6.003, 7.266], [1.979, 5.991, 7.266], [-2.006, 14.002, 7.278], [0.005, 10.023, 8.796], [-4.005, 9.992, 8.803], [-0.011, 1.957, 8.799], [-3.987, 5.988, 8.815], [-4.026, 14.0, 8.82], [-0.002, 5.991, 8.851], [-3.994, 7.989, 10.098], [-4.014, 11.994, 10.098], [0.043, 8.048, 10.111], [-0.04, 3.933, 10.111], [-3.976, 4.0, 10.134], [3.975, 7.983, 10.145], [-2.01, 11.982, 11.395], [-1.975, 7.993, 11.404], [-5.992, 7.983, 11.403], [1.975, 3.969, 11.412], [-2.0, 3.9, 11.497], [1.993, 8.07, 11.508], [-1.546, 5.966, 12.9], [1.53, 5.998, 12.904], [-2.021, 9.954, 12.983], [-2.004, 13.981, 12.983], [-6.014, 10.012, 12.995], [1.979, 9.993, 13.329], [-0.012, 5.956, 15.093], [-3.178, 4.361, 15.249], [3.14, 7.544, 15.253], [-0.176, 10.32, 15.279], [0.136, 1.588, 15.282], [-2.405, 10.716, 15.314], [-5.634, 9.2, 15.314], [-3.427, 8.685, 15.346], [-4.608, 11.233, 15.358], [-0.954, 3.888, 15.335], [0.92, 8.033, 15.339], [-6.623, 7.155, 15.354], [-1.422, 12.767, 15.357], [2.265, 5.448, 15.376], [-2.297, 6.456, 15.375], [-0.582, 7.083, 17.138], [0.553, 4.823, 17.141], [2.598, 8.702, 17.163], [-2.636, 3.212, 17.162], [-3.794, 5.491, 17.173], [-4.249, 14.43, 17.177], [-2.988, 11.9, 17.211], [-5.046, 8.018, 17.206], [-6.179, 10.307, 17.21], [-1.862, 9.613, 17.216], [-2.022, 13.962, 17.196], [-0.402, 2.749, 17.195], [0.362, 9.163, 17.196], [-2.81, 7.545, 17.264], [-5.224, 12.371, 17.271], [3.179, 7.572, 19.07], [-3.224, 4.344, 19.065], [-5.611, 9.158, 19.113], [-0.015, 5.947, 19.062], [-2.427, 10.763, 19.127], [-0.201, 10.302, 19.105], [-6.596, 7.113, 19.108], [-0.992, 3.897, 19.102], [-3.388, 8.704, 19.138], [2.21, 5.519, 19.144], [-4.647, 11.215, 19.146], [0.95, 8.008, 19.098], [-1.448, 12.815, 19.111], [0.167, 1.61, 19.108], [-2.236, 6.39, 19.138], [-0.418, 2.758, 21.013], [-2.798, 7.548, 21.036], [-5.211, 12.376, 21.047], [0.364, 9.139, 21.004], [-2.03, 13.967, 21.011], [-3.799, 5.506, 20.984], [-6.192, 10.319, 21.009], [-0.576, 7.073, 21.009], [-2.991, 11.908, 21.026], [2.597, 8.723, 20.988], [-4.253, 14.436, 20.998], [-2.646, 3.19, 20.98], [-5.031, 8.005, 21.009], [0.563, 4.802, 21.007], [-1.848, 9.614, 21.02], [0.001, 5.928, 22.958], [-2.407, 10.756, 22.953], [3.164, 7.581, 22.906], [-3.234, 4.345, 22.877], [-5.602, 9.173, 22.901], [-3.369, 8.7, 22.921], [2.223, 5.5, 22.94], [-0.189, 10.286, 22.896], [-6.611, 7.136, 22.889], [-0.997, 3.896, 22.913], [0.17, 1.609, 22.915], [-2.225, 6.385, 22.918], [-4.63, 11.227, 22.937], [0.947, 7.992, 22.9], [-1.463, 12.826, 22.898]]}, "structure_relaxed_in_r2scan": {"lattice_angstrom": [[4.002, 8.004, 0.0], [-8.004, 8.004, 0.0], [3.81, -1.148, 39.388]], "species": ["Si", "Si", "Si", "Si", "Co", "Si", "Si", "Co", "Si", "Si", "Si", "Si", "Co", "Co", "Co", "Si", "Co", "Si", "Si", "Co", "Si", "Si", "Co", "Si", "Si", "Si", "Co", "Si", "Co", "Si", "Co", "P", "P", "P", "P", "In", "In", "In", "In", "In", "In", "P", "P", "P", "P", "P", "P", "Ga", "Ga", "Ga", "Ga", "Ga", "Ga", "P", "P", "P", "P", "P", "P", "In", "In", "In", "In", "In", "In", "P", "P", "P", "P", "P", "P", "Ga", "Ga", "Ga", "Ga", "Ga", "Ga", "P", "P", "P", "P", "P", "P", "In", "In", "In", "In", "In", "In", "P", "P", "P", "P", "P", "P", "Ga", "Ga", "Ga", "Ga", "Ga", "Ga", "P", "P", "P", "P", "P", "P", "In", "In", "In", "In", "In", "In", "P", "P", "P", "P", "P", "P", "Ga", "Ga", "Ga", "Ga", "Ga", "Ga", "P", "P", "P", "P", "P", "P", "In", "In", "In", "In", "In", "In", "Co", "Co", "Co", "Si", "Si", "Co", "Co", "Si", "Si", "Si", "Si", "Si", "Si", "Si", "Si", "Si", "Si", "Si", "Si", "Si", "Si", "Si", "Si", "Si", "Si", "Co", "Co", "Co", "Co", "Co", "Co", "Co", "Co", "Co", "Co", "Si", "Si", "Si", "Si", "Si", "Si", "Si", "Si", "Si", "Si", "Co", "Co", "Co", "Co", "Co", "Si", "Si", "Si", "Si", "Si", "Si", "Si", "Si", "Si", "Si", "Co", "Co", "Co", "Co", "Co", "Si", "Si", "Si", "Si", "Si", "Si", "Si", "Si", "Si", "Si"], "cartesian_positions_angstrom": [[-3.666, 14.654, -14.646], [-0.844, 1.141, -14.644], [-2.458, 12.308, -14.665], [-0.106, 7.611, -14.604], [-3.45, 10.281, -14.577], [-1.972, 3.461, -14.588], [1.262, 5.033, -14.539], [2.118, 7.134, -14.582], [-1.228, 9.862, -14.558], [-5.638, 10.785, -14.509], [-4.382, 8.193, -14.519], [-3.219, 5.939, -14.52], [-0.217, 11.905, -14.537], [-6.606, 8.705, -14.519], [-0.989, 5.512, -14.488], [-6.132, 7.335, -12.809], [-3.215, 13.326, -12.806], [1.51, 8.398, -12.748], [-4.866, 5.082, -12.731], [0.62, 6.266, -12.673], [-2.864, 9.096, -12.707], [0.868, 1.902, -12.69], [-1.301, 2.262, -12.741], [0.397, 10.743, -12.707], [-1.638, 6.746, -12.664], [-0.416, 4.278, -12.609], [-0.648, 8.756, -12.614], [-3.958, 11.233, -12.525], [-3.834, 7.068, -12.509], [2.888, 6.365, -12.545], [1.922, 3.95, -12.358], [3.317, 8.469, -11.328], [-2.21, 3.694, -11.156], [-2.158, 12.224, -11.116], [-5.213, 8.006, -10.938], [-1.624, 9.808, -10.245], [1.584, 5.552, -10.152], [-2.5, 6.11, -10.136], [-5.741, 10.447, -10.082], [-2.23, 14.183, -9.506], [-1.791, 1.875, -9.439], [-0.288, 5.982, -8.487], [-3.752, 10.047, -8.484], [-4.394, 14.036, -8.35], [0.02, 9.936, -8.271], [0.349, 2.044, -8.244], [-4.095, 5.97, -8.187], [-3.979, 3.957, -6.953], [-4.002, 8.087, -7.068], [-3.977, 12.01, -7.091], [-0.026, 0.005, -6.994], [0.012, 4.056, -7.034], [-0.048, 7.91, -7.052], [-2.01, 12.012, -5.712], [-6.0, 7.997, -5.724], [-5.975, 12.018, -5.726], [1.955, 8.009, -5.719], [-1.965, 3.989, -5.698], [-2.023, 8.002, -5.715], [-2.001, 10.005, -4.164], [-6.003, 6.003, -4.164], [-6.003, 10.005, -4.164], [2.001, 6.003, -4.164], [-2.001, 2.001, -4.164], [-2.001, 6.003, -4.164], [0.0, 10.005, -2.616], [-4.002, 6.003, -2.616], [-4.002, 10.005, -2.616], [-4.002, 14.007, -2.616], [0.0, 2.001, -2.616], [0.0, 6.003, -2.616], [-4.002, 4.002, -1.308], [-4.002, 8.004, -1.308], [-4.002, 12.006, -1.308], [0.0, 0.0, -1.308], [0.0, 4.002, -1.308], [0.0, 8.004, -1.308], [-2.001, 12.006, 0.0], [-6.003, 8.004, 0.0], [-6.003, 12.006, 0.0], [2.001, 8.004, 0.0], [-2.001, 4.002, 0.0], [-2.001, 8.004, 0.0], [-2.001, 10.005, 1.549], [-6.003, 6.003, 1.549], [-6.003, 10.005, 1.549], [2.001, 6.003, 1.549], [-2.001, 2.001, 1.549], [-2.001, 6.003, 1.549], [0.0, 10.005, 3.098], [-4.002, 6.003, 3.098], [-4.002, 10.005, 3.098], [-4.002, 14.007, 3.098], [0.0, 2.001, 3.098], [0.0, 6.003, 3.098], [-4.002, 4.002, 4.406], [-4.002, 8.004, 4.406], [-4.002, 12.006, 4.406], [0.0, 0.0, 4.406], [0.0, 4.002, 4.406], [0.0, 8.004, 4.406], [-2.002, 12.01, 5.714], [-6.003, 7.991, 5.715], [-6.006, 11.997, 5.714], [1.997, 7.989, 5.711], [-1.997, 4.008, 5.71], [-1.998, 8.004, 5.714], [-2.002, 1.996, 7.238], [-1.998, 10.008, 7.257], [-6.01, 9.991, 7.258], [-1.977, 6.006, 7.267], [1.974, 5.988, 7.268], [-2.004, 14.002, 7.278], [0.01, 10.031, 8.796], [-4.003, 9.994, 8.805], [-0.014, 1.953, 8.798], [-3.983, 5.996, 8.811], [-4.027, 13.993, 8.814], [-0.002, 5.992, 8.858], [-3.99, 7.992, 10.1], [-4.02, 11.994, 10.101], [0.038, 8.053, 10.114], [-0.042, 3.929, 10.116], [-3.974, 4.009, 10.132], [3.968, 7.975, 10.135], [-2.007, 11.998, 11.394], [-1.978, 8.013, 11.41], [-6.001, 7.983, 11.395], [1.974, 3.962, 11.413], [-2.008, 3.904, 11.503], [1.998, 8.072, 11.506], [-1.526, 5.984, 12.878], [1.521, 5.99, 12.886], [-2.021, 9.99, 12.988], [-2.002, 13.99, 12.974], [-6.01, 9.988, 12.993], [1.978, 9.988, 13.334], [-0.01, 5.957, 15.088], [-3.171, 4.358, 15.239], [3.134, 7.548, 15.239], [-0.156, 10.309, 15.283], [0.118, 1.6, 15.283], [-2.395, 10.714, 15.334], [-5.644, 9.211, 15.326], [-3.453, 8.714, 15.366], [-4.583, 11.214, 15.357], [-0.947, 3.89, 15.342], [0.915, 8.03, 15.341], [-6.613, 7.156, 15.355], [-1.429, 12.768, 15.357], [2.259, 5.466, 15.381], [-2.284, 6.432, 15.38], [-0.587, 7.092, 17.148], [0.559, 4.818, 17.15], [2.606, 8.705, 17.173], [-2.643, 3.207, 17.173], [-3.797, 5.497, 17.169], [-4.246, 14.421, 17.174], [-2.981, 11.901, 17.231], [-5.054, 8.017, 17.216], [-6.192, 10.321, 17.227], [-1.848, 9.601, 17.238], [-2.022, 13.965, 17.189], [-0.411, 2.75, 17.199], [0.376, 9.162, 17.197], [-2.822, 7.548, 17.228], [-5.211, 12.366, 17.241], [3.174, 7.551, 19.074], [-3.22, 4.363, 19.066], [-5.613, 9.165, 19.124], [-0.014, 5.952, 19.075], [-2.417, 10.757, 19.152], [-0.191, 10.316, 19.099], [-6.603, 7.125, 19.103], [-0.991, 3.904, 19.099], [-3.39, 8.706, 19.124], [2.207, 5.508, 19.132], [-4.642, 11.212, 19.134], [0.945, 8.011, 19.102], [-1.448, 12.808, 19.102], [0.162, 1.59, 19.103], [-2.236, 6.403, 19.126], [-0.428, 2.753, 21.012], [-2.81, 7.554, 21.03], [-5.223, 12.368, 21.042], [0.384, 9.159, 21.011], [-2.023, 13.971, 21.003], [-3.801, 5.52, 20.981], [-6.211, 10.336, 21.006], [-0.586, 7.103, 21.008], [-2.996, 11.923, 21.038], [2.605, 8.716, 20.982], [-4.249, 14.413, 21.0], [-2.649, 3.203, 20.979], [-5.032, 7.996, 21.008], [0.552, 4.796, 21.013], [-1.84, 9.593, 21.033], [-0.013, 5.938, 22.95], [-2.41, 10.76, 22.965], [3.162, 7.575, 22.892], [-3.235, 4.361, 22.873], [-5.607, 9.178, 22.884], [-3.374, 8.704, 22.936], [2.212, 5.502, 22.942], [-0.192, 10.302, 22.901], [-6.613, 7.141, 22.882], [-0.988, 3.9, 22.919], [0.163, 1.602, 22.914], [-2.238, 6.401, 22.919], [-4.641, 11.222, 22.947], [0.939, 7.991, 22.911], [-1.469, 12.822, 22.894]]}}, {"contact_face": "(100)", "contact_strains_percent": [-4.8, -4.8], "area_angstrom2": 64.1, "formula": "Co25Ga16In16P37Si40", "electron_barrier_eV": 0.93, "hole_barrier_eV": 0.81, "interface_energy_J_per_m2": 1.55, "k_mesh": [4, 4, 1], "largest_force_eV_per_angstrom": 0.1, "relaxation_settled": true, "thickest_mixed_layer_angstrom": 0.0, "contact_atoms": 65, "contact_atoms_over_3.6_angstrom_from_the_semiconductors": 35, "structure_from_the_learned_potential": {"lattice_angstrom": [[8.004, 0.0, 0.0], [0.0, 8.004, 0.0], [3.636, 1.108, 36.539]], "species": ["Co", "Co", "Co", "Co", "Co", "Si", "Si", "Si", "Si", "Si", "Si", "Si", "Si", "Si", "Si", "Co", "Co", "Co", "Co", "Co", "P", "P", "P", "P", "In", "In", "In", "In", "P", "P", "P", "P", "Ga", "Ga", "Ga", "Ga", "P", "P", "P", "P", "In", "In", "In", "In", "P", "P", "P", "P", "Ga", "Ga", "Ga", "Ga", "P", "P", "P", "P", "In", "In", "In", "In", "P", "P", "P", "P", "Ga", "Ga", "Ga", "Ga", "P", "P", "P", "P", "In", "In", "In", "In", "P", "P", "P", "P", "Ga", "Ga", "Ga", "Ga", "P", "P", "P", "P", "P", "Co", "Co", "Co", "Co", "Co", "Si", "Si", "Si", "Si", "Si", "Si", "Si", "Si", "Si", "Si", "Co", "Co", "Co", "Co", "Co", "Si", "Si", "Si", "Si", "Si", "Si", "Si", "Si", "Si", "Si", "Co", "Co", "Co", "Co", "Co", "Si", "Si", "Si", "Si", "Si", "Si", "Si", "Si", "Si", "Si"], "cartesian_positions_angstrom": [[2.115, 3.921, -15.495], [3.872, 0.58, -15.199], [0.435, 7.211, -15.197], [5.299, 5.768, -15.199], [6.778, 2.318, -15.169], [2.975, 2.351, -14.147], [0.539, 3.123, -14.106], [1.255, 5.497, -14.094], [3.641, 4.809, -14.088], [2.141, 7.923, -13.866], [7.688, 0.786, -13.776], [6.057, 3.991, -13.81], [6.947, 6.351, -13.622], [5.253, 1.547, -13.556], [4.509, 7.106, -13.438], [7.982, 4.523, -12.506], [4.157, 3.372, -12.492], [1.535, 1.851, -12.489], [2.646, 6.056, -12.434], [6.191, 7.972, -12.18], [2.06, 3.956, -11.562], [8.036, 0.638, -11.432], [6.065, 4.011, -11.375], [2.076, 7.911, -11.336], [5.896, 6.313, -10.174], [5.936, 1.779, -10.084], [2.027, 2.112, -9.653], [1.987, 5.82, -9.674], [7.85, 6.034, -8.399], [4.093, 5.994, -8.328], [4.109, 1.97, -8.29], [-0.115, 2.028, -8.332], [-0.01, 0.009, -7.051], [-0.044, 4.04, -7.048], [4.0, 7.97, -6.994], [4.057, 4.005, -7.011], [6.009, -0.005, -5.708], [6.016, 4.004, -5.687], [1.987, 8.0, -5.723], [2.003, 4.007, -5.756], [6.003, 6.003, -4.164], [6.003, 2.001, -4.164], [2.001, 6.003, -4.164], [2.001, 2.001, -4.164], [8.004, 6.003, -2.616], [0.0, 2.001, -2.616], [4.002, 6.003, -2.616], [4.002, 2.001, -2.616], [0.0, 0.0, -1.308], [0.0, 4.002, -1.308], [4.002, 8.004, -1.308], [4.002, 4.002, -1.308], [6.003, 0.0, 0.0], [6.003, 4.002, 0.0], [2.001, 8.004, 0.0], [2.001, 4.002, 0.0], [6.003, 6.003, 1.549], [6.003, 2.001, 1.549], [2.001, 6.003, 1.549], [2.001, 2.001, 1.549], [8.004, 6.003, 3.098], [0.0, 2.001, 3.098], [4.002, 6.003, 3.098], [4.002, 2.001, 3.098], [0.0, 0.0, 4.406], [0.0, 4.002, 4.406], [4.002, 8.004, 4.406], [4.002, 4.002, 4.406], [6.018, -0.025, 5.722], [6.023, 3.971, 5.712], [1.99, 8.001, 5.708], [1.98, 4.042, 5.71], [1.927, 2.023, 7.215], [6.049, 5.965, 7.268], [6.069, 1.975, 7.279], [1.972, 6.032, 7.303], [3.968, 1.948, 8.657], [4.03, 5.939, 8.775], [-0.017, 6.089, 8.923], [8.033, 2.003, 8.918], [3.999, 0.005, 10.011], [3.975, 3.864, 10.019], [0.161, 4.05, 10.142], [-0.012, 8.063, 10.414], [2.179, 7.621, 11.465], [5.751, 0.815, 11.434], [6.146, 4.064, 11.573], [2.164, 3.643, 11.597], [5.134, 6.042, 11.817], [6.536, 7.377, 12.82], [4.993, 2.544, 12.65], [1.819, 1.488, 12.662], [3.05, 5.75, 12.593], [0.246, 4.268, 12.746], [0.159, 0.362, 14.074], [2.482, 7.558, 13.895], [7.379, 5.859, 14.241], [5.734, 1.011, 14.15], [6.529, 3.464, 14.06], [4.891, 6.573, 14.136], [4.105, 4.235, 14.005], [1.742, 5.115, 14.28], [3.373, 1.895, 14.178], [0.946, 2.751, 14.298], [4.04, 0.155, 15.457], [5.674, 4.996, 15.55], [1.013, 6.805, 15.544], [7.304, 1.919, 15.55], [2.642, 3.518, 15.598], [5.699, 1.034, 16.855], [2.539, 7.48, 17.082], [7.338, 5.903, 16.91], [4.154, 4.237, 17.132], [0.96, 2.721, 16.952], [1.757, 5.124, 16.924], [6.54, 3.464, 17.056], [3.365, 1.844, 16.914], [0.132, 0.328, 16.981], [4.892, 6.631, 16.994], [6.486, 7.515, 18.352], [3.269, 5.843, 18.474], [0.188, 4.339, 18.386], [4.957, 2.542, 18.44], [1.776, 1.136, 18.359], [3.321, 1.871, 19.872], [0.151, 0.286, 19.668], [4.902, 6.698, 19.792], [1.706, 5.116, 19.971], [6.596, 3.401, 19.762], [7.363, 5.936, 19.778], [4.083, 4.207, 19.796], [0.954, 2.688, 19.778], [5.757, 1.032, 19.95], [2.529, 7.516, 19.807]]}, "structure_relaxed_in_r2scan": {"lattice_angstrom": [[8.004, 0.0, 0.0], [0.0, 8.004, 0.0], [3.635, 1.127, 36.489]], "species": ["Co", "Co", "Co", "Co", "Co", "Si", "Si", "Si", "Si", "Si", "Si", "Si", "Si", "Si", "Si", "Co", "Co", "Co", "Co", "Co", "P", "P", "P", "P", "In", "In", "In", "In", "P", "P", "P", "P", "Ga", "Ga", "Ga", "Ga", "P", "P", "P", "P", "In", "In", "In", "In", "P", "P", "P", "P", "Ga", "Ga", "Ga", "Ga", "P", "P", "P", "P", "In", "In", "In", "In", "P", "P", "P", "P", "Ga", "Ga", "Ga", "Ga", "P", "P", "P", "P", "In", "In", "In", "In", "P", "P", "P", "P", "Ga", "Ga", "Ga", "Ga", "P", "P", "P", "P", "P", "Co", "Co", "Co", "Co", "Co", "Si", "Si", "Si", "Si", "Si", "Si", "Si", "Si", "Si", "Si", "Co", "Co", "Co", "Co", "Co", "Si", "Si", "Si", "Si", "Si", "Si", "Si", "Si", "Si", "Si", "Co", "Co", "Co", "Co", "Co", "Si", "Si", "Si", "Si", "Si", "Si", "Si", "Si", "Si", "Si"], "cartesian_positions_angstrom": [[2.103, 3.879, -15.44], [4.018, 0.599, -15.124], [0.527, 7.211, -15.176], [5.287, 5.762, -15.145], [6.688, 2.263, -15.139], [3.011, 2.338, -14.118], [0.5, 3.093, -14.086], [1.265, 5.472, -14.048], [3.635, 4.796, -14.061], [2.203, 7.918, -13.86], [7.734, 0.773, -13.777], [6.038, 3.991, -13.789], [6.973, 6.331, -13.677], [5.267, 1.561, -13.408], [4.543, 7.079, -13.362], [7.925, 4.506, -12.504], [4.135, 3.379, -12.436], [1.571, 1.863, -12.466], [2.687, 6.058, -12.415], [6.268, 7.956, -12.182], [2.023, 4.004, -11.575], [8.114, 0.603, -11.389], [6.052, 3.986, -11.372], [2.179, 7.916, -11.344], [5.955, 6.294, -10.212], [5.83, 1.698, -10.165], [1.944, 2.154, -9.683], [2.022, 5.848, -9.673], [7.873, 6.027, -8.401], [4.135, 6.0, -8.348], [4.048, 1.973, -8.33], [-0.194, 2.026, -8.364], [-0.016, 0.014, -7.062], [-0.053, 4.024, -7.055], [3.988, 7.978, -7.012], [4.049, 4.002, -7.03], [5.999, -0.001, -5.713], [6.004, 4.006, -5.688], [1.978, 8.002, -5.726], [1.994, 4.006, -5.758], [6.003, 6.003, -4.164], [6.003, 2.001, -4.164], [2.001, 6.003, -4.164], [2.001, 2.001, -4.164], [8.004, 6.003, -2.616], [0.0, 2.001, -2.616], [4.002, 6.003, -2.616], [4.002, 2.001, -2.616], [0.0, 0.0, -1.308], [0.0, 4.002, -1.308], [4.002, 8.004, -1.308], [4.002, 4.002, -1.308], [6.003, 0.0, 0.0], [6.003, 4.002, 0.0], [2.001, 8.004, 0.0], [2.001, 4.002, 0.0], [6.003, 6.003, 1.549], [6.003, 2.001, 1.549], [2.001, 6.003, 1.549], [2.001, 2.001, 1.549], [8.004, 6.003, 3.098], [0.0, 2.001, 3.098], [4.002, 6.003, 3.098], [4.002, 2.001, 3.098], [0.0, 0.0, 4.406], [0.0, 4.002, 4.406], [4.002, 8.004, 4.406], [4.002, 4.002, 4.406], [6.019, -0.021, 5.735], [6.022, 3.972, 5.725], [1.988, 8.012, 5.715], [1.975, 4.034, 5.715], [1.915, 2.025, 7.24], [6.056, 5.962, 7.283], [6.053, 1.978, 7.3], [1.962, 6.029, 7.289], [3.953, 1.983, 8.7], [4.013, 5.966, 8.764], [0.002, 6.057, 8.947], [8.017, 1.968, 8.95], [3.969, 0.014, 10.037], [3.937, 3.924, 10.043], [0.142, 4.013, 10.179], [-0.032, 8.021, 10.46], [2.162, 7.582, 11.499], [5.717, 0.848, 11.461], [6.117, 4.115, 11.573], [2.166, 3.61, 11.665], [5.139, 6.088, 11.812], [6.58, 7.42, 12.791], [4.988, 2.577, 12.665], [1.872, 1.475, 12.66], [3.052, 5.723, 12.574], [0.225, 4.288, 12.73], [0.192, 0.359, 14.074], [2.505, 7.538, 13.927], [7.395, 5.861, 14.222], [5.764, 1.035, 14.148], [6.537, 3.465, 14.091], [4.915, 6.601, 14.138], [4.111, 4.25, 14.062], [1.743, 5.092, 14.268], [3.388, 1.901, 14.197], [0.936, 2.742, 14.262], [4.093, 0.189, 15.452], [5.706, 5.03, 15.523], [1.012, 6.767, 15.523], [7.323, 1.898, 15.55], [2.599, 3.505, 15.595], [5.718, 1.045, 16.91], [2.56, 7.481, 17.016], [7.344, 5.895, 16.907], [4.155, 4.262, 17.078], [0.962, 2.696, 16.959], [1.75, 5.122, 16.949], [6.538, 3.476, 17.009], [3.371, 1.852, 16.936], [0.153, 0.307, 16.95], [4.92, 6.645, 17.003], [6.536, 7.492, 18.362], [3.289, 5.873, 18.468], [0.169, 4.327, 18.375], [4.953, 2.605, 18.436], [1.784, 1.086, 18.367], [3.331, 1.868, 19.848], [0.17, 0.262, 19.666], [4.926, 6.699, 19.782], [1.692, 5.131, 19.922], [6.607, 3.409, 19.75], [7.359, 5.922, 19.781], [4.063, 4.218, 19.785], [0.96, 2.688, 19.675], [5.804, 1.053, 19.879], [2.56, 7.513, 19.859]]}}], "notes_on_the_results": {"notes": ["in cells 2 and 4 the two interfaces together are rich in the semiconductor's anions, as the search could choose among a face's endings and add atoms; a real contact with fewer to draw on could have another barrier", "the search could add or remove atoms at the chemical potentials given, as if from a reservoir, and the interface energy includes what that gained; had the two crystals been their only source, with pure elements left over or the alloy's proportions shifted, the same cells would give 1.69 J/m², or less if those elements reacted in turn", "along (001) this ordered alloy is a stack of pure planes, and the search tried only three of each face's four endings, so which parent compound's layer meets the contact, and a surplus of up to a plane, may come from that limit or from only a slight preference"]}, "run_times": ["structure search with the learned potential PET-MAD, 5 runs (133 to 212 atoms): 447 to 782 s each on 16 vCPUs (AMD EPYC, Intel Xeon).", "r²SCAN relaxation in our DFT code, 4 runs (133 to 212 atoms): 138 to 312 s each on 16 vCPUs (AMD EPYC).", "r²SCAN single point in our DFT code (137 atoms): 591 s on 16 vCPUs (Intel Xeon).", "r²SCAN single point in our DFT code, 2 runs (133 to 134 atoms): 147 to 149 s each on 16 vCPUs (AMD EPYC).", "r²SCAN single point in our DFT code (212 atoms): 170 s on 60 vCPUs (Intel Xeon)."]}